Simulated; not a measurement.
{"formula": "Sr2MgAu2", "space_group": "P4/mbm", "property": "optical response and colour of a metal", "method": {"name": "r²SCAN", "program": "dft", "known_error": "In our tests on 21 metals, its reflectance near 633 nm missed the measured one by 4 percentage points in the median, but by 19 to 28 in copper, TiN and AuAl₂, and in an earlier test by 38 in VN."}, "notes": ["The spectrum is that of independent particles, without local fields or spin–orbit coupling. The free electrons' damping isn't calculated, but taken as 0.1 eV. The transitions between bands are smeared by 0.1 eV, and their lifetimes, which would smooth peaks and dips, are left out.", "A reflectance is a flat surface's at normal incidence, and the colour is that of its mirror reflection in daylight. They and ε are means over polarisations. The film is free-standing and has that mean ε, and the sunlight is AM1.5G. The sphere is far smaller than the wavelength, and a value for a range is a mean over photon energy.", "r²SCAN puts the filled d bands of Au too high, so any transitions from them begin too low, in a true metal by some tenths of an eV.", "The lowest plasmon is taken as the first energy at which ε₁ rises through zero with an ε₂ under 2, or under 5 if that zero is sharp. The strongest peak of energy loss can lie far higher."], "values": {"unscreened_plasma_energy_of_free_electrons_eV": 4.22, "least_unscreened_plasma_energy_over_polarisations_eV": 3.64, "polarisation_of_plasmon_and_onset": "across c", "lowest_plasmon_eV": 7.66, "interband_onset_eV": null, "reflectance_percent": {"450 nm": 64, "550 nm": 68, "633 nm": 67, "650 nm": 67}, "permittivity_at_633_nm": {"ε1": -11, "ε2": 13}, "interband_ε2": {"0.5 eV": 62, "0.75 eV": 38, "1 eV": 23, "1.25 eV": 20, "1.5 eV": 17, "2 eV": 12, "3 eV": 2.5, "5 eV": 5.0}, "plasmonic_quality_−ε1/ε2_at_633_nm": 0.87, "colour_CIELAB": {"L*": 86, "a*": -4, "b*": 4, "C*": 6}, "sunlight_absorbed_by_an_opaque_piece_percent": 33, "daylight_through_a_10_nm_film_percent": 39, "width_of_hyperbolic_range_eV": 0.0, "absorption_of_a_small_sphere_in_water_um2_per_um3": {"400 to 700 nm": 43, "700 to 1350 nm": 6.3}, "mean_interband_ε2_from_800_to_2500_nm": 29}, "structure": {"cell": {"a": 7.999, "c": 4.393}, "sites": [["Sr", "4g", 0.17, 0.67, 0], ["Mg", "2b", 0, 0, 0.5], ["Au", "4h", 0.3679, 0.8679, 0.5]], "relaxed_in": "r²SCAN", "starting_structure": "a calculated one from the Alexandria database"}, "ground_state": {"method": "r²SCAN", "program": "dft", "energy_above_hull_meV_per_atom": 49, "magnetic_order": "none"}, "notes_on_the_results": {"notes": ["The free electrons' plasma energy is 4.22 eV (4.5 across c and 3.6 along c). The plasmon is given for light polarised across c, where the crystal conducts best. That polarisation's ε₁ first rises through zero at 4.39 eV, but with an ε₂ of 3.0 that is too damped to count as a plasmon. With such a loss a zero counts only if its width is under a fifth of its energy, and this one's width is 2.57 eV. The lowest zero that is sharp, or has little loss, is the plasmon at 7.66 eV. By axis, the lowest plasmons are: 7.66 eV (a zero at 4.39 eV is too damped) across c and 7.64 eV (a zero at 3.07 eV is too damped) along c.", "Up to 8 eV, the mean ε₂ of the transitions between bands has local peaks of 3.9 at 3.6 eV and 5.1 at 5.0 eV. For light polarised across c, the ε₂ of the transitions between bands is already over 1 at 0.3 eV, the lowest energy that is looked at, so no onset is given. A clear window, in which it stays under 1 just above the plasmon, is looked for only where the plasmon lies under 5 eV.", "At 633 nm, depending on the polarisation, it reflects 70% across c and 61% along c, a contrast of 9 points.", "Between 0.5 and 5 eV, a small sphere of it in water absorbs with its most prominent peak at 2.98 eV, where its cross-section for each volume is 100 μm² per μm³ and ε is −3.6 + 2.6i for the polarisation that absorbs most. The sphere's plasmon needs ε₁ near −3.5 and a small ε₂.", "From 3.07 eV to 4.39 eV, ε₁ is negative for one polarisation and positive for another, and that is the widest of several such stretches. But to count as hyperbolic it has to be larger in size than ε₂ in both, and no such range is 0.05 eV wide. Within that stretch it comes nearest at 4.06 eV, where ε is −1.5 + 2.9i across c and 1.4 + 2.9i along c.", "The remaining notes are on the crystal's structure and ground state.", "Another structure of this formula, one from Alexandria in space group C2/m, lies 26 meV per atom below the crystal."]}, "run_times": {"this_property": ["r²SCAN single point with independent-particle optics (10 atoms, 216 k-points, 167 bands, k·p interpolation between the k-points): 2.0 min on 4 vCPUs (Intel Xeon)."]}}